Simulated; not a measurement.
{"formula": "CuRuO3", "space_group": "Im-3", "property": "relaxed structure and formation energy", "method": {"name": "r²SCAN", "program": "dft", "known_error": "On oxides and halides in our tests, it missed measured formation enthalpies by 0.07 eV per atom and volumes by 1% on average. Its competing phases and elements may have used any of our builds. Put on one zero, their energies agreed within 0.13 meV per atom in nine of ten, but about one magnetic run in fifty ended in another state."}, "notes": ["A learned potential took the relaxation's first steps, and DFT finished it. No distortion of lower symmetry was looked for, except any that an order of spins or orbitals brings, so the crystal may be unstable against one.", "The hull is built from a list of measured and predicted phases of these elements, in the same method. Most of those were relaxed by a learned potential and then loosely by DFT, which in a few left the potential's cell as it was.", "In our tests the cohesive energies of 22 transition metals missed by 0.4 eV per atom on average, and a compound carries its elements' errors in proportion.", "The states at the Fermi level are averaged over about 0.1 eV.", "A label such as Cu1 counts that element's sites, in the structure's order.", "The formation energy is relative to fcc Cu, hcp Ru and O₂ molecules.", "Our list of phases has no other structure of this formula, so none was compared.", "r²SCAN binds monovalent Cu in oxides too weakly against divalent Cu and the metal, by about 0.1 eV for each Cu atom in our test against measurement. So it makes Cu₂O unstable against CuO and Cu, though the real one is stable.", "Without a U, r²SCAN can turn an insulating oxide or halide with moments into a metal.", "The calculation leaves out spin–orbit coupling, which is strong on Ru, and can change or remove the moments, and with them the order and any gap.", "r²SCAN can give a metal moments that are too large, or that the real one lacks, and can choose the wrong order."], "values": {"formation_energy_eV_per_atom": -0.93, "energy_above_hull_meV_per_atom": 94, "cohesive_energy_eV_per_atom": 4.67, "band_gap_eV": 0.0, "states_at_fermi_level_per_eV_per_atom": 0.25, "unenhanced_sommerfeld_coefficient_mJ_per_K2_per_mol_of_atoms": 0.59, "density_g_per_cm3": 7.05, "volume_Å3_per_atom": 10.02, "magnetic_order": "ferrimagnetic", "kind_of_order_is_decided_in_this_method": true, "net_moment_μB_per_formula_unit": 1.5, "dimensions_of_bonding": 3, "is_polar": false, "nearest_neighbours_Å": {"Cu–O": 1.9, "Ru–O": 1.98}, "neighbours": {"Cu1": "12 O at 2.62 Å [CuO₁₂ icosahedron]", "Cu2": "4 O at 1.90 Å [CuO₄ square, angles 85 to 95°]", "Ru": "6 O at 1.98 Å [RuO₆ octahedron]", "O": "2 Cu at 1.90 and 2.62 Å and 2 Ru at 1.98 Å"}, "shortest_distances_of_other_pairs_Å": {"Cu–Ru": 3.19, "Cu–Cu": 3.69, "Ru–Ru": 3.69}, "lowest_mixture_of_other_formulas": [{"formula": "RuO2", "space_group": "P4_2/mnm", "share_of_atoms": 0.6, "formation_energy_eV_per_atom": -1.193, "structure_is_from": "the Materials Project"}, {"formula": "CuO", "space_group": "C2/c", "share_of_atoms": 0.4, "formation_energy_eV_per_atom": -0.771, "structure_is_from": "the Materials Project"}], "energy_above_that_mixture_meV_per_atom": 94}, "structure": {"cell": {"a": 7.373}, "sites": [["Cu", "2a", 0, 0, 0], ["Cu", "6b", 0, 0.5, 0.5], ["Ru", "8c", 0.25, 0.25, 0.25], ["O", "24g", 0, 0.1739, 0.3103]], "relaxed_in": "r²SCAN", "before_relaxation": {"source": "a calculated one from the Open Quantum Materials Database", "space_group": "Im-3", "cell": {"a": 7.382}, "sites": [["Cu", "2a", 0, 0, 0], ["Cu", "6b", 0, 0.5, 0.5], ["Ru", "8c", 0.25, 0.25, 0.25], ["O", "24g", 0, 0.1746, 0.3108]]}}, "notes_on_the_results": {"notes": ["Through its 12 O, Cu1 shares faces with 8 Ru, and edges with 6 Cu. Through its 4 O, Cu2 shares edges with 2 Cu, and corners with 8 Ru. Through its 6 O, Ru shares faces with 2 Cu, and corners with 6 Cu and 6 Ru (Ru–O–Ru 138°).", "It has no gap, as the valence and conduction bands overlap, by at least 0.56 eV."]}, "run_times": {"relaxation_and_ground_state": ["The learned potential PET-MAD, first guess at the structure, which DFT may not use (20 atoms): 11 s on 4 vCPUs (Intel Xeon).", "r²SCAN single point, 3 runs (20 atoms, spin-polarised): from 16 s (4×4×4 k-mesh) to 2.4 min (6×6×6 k-mesh, light settings) on 4 vCPUs, summing to 3.2 min.", "r²SCAN single point (20 atoms, 6×6×6 k-mesh, spin-polarised, light settings): 1.9 min on 16 vCPUs (AMD EPYC).", "r²SCAN relaxation (20 atoms, 6×6×6 k-mesh, spin-polarised, 5 steps): 4 s on one H100 GPU.", "r²SCAN single point, 5 runs (20 atoms, 6×6×6 k-mesh, light settings): from 8 s to 2.5 min (spin-polarised) on 4 vCPUs, summing to 3.3 min.", "r²SCAN single point, 5 runs (spin-polarised): from 14 s to 65 s (both of those: 40 atoms, 108 k-points, light settings) on 16 vCPUs, summing to 2.8 min.", "r²SCAN single point (40 atoms, 108 k-points, spin-polarised, light settings): 5 s on one H100 GPU.", "r²SCAN single point with band energies, 2 runs (20 atoms, 8×8×8 k-mesh, spin-polarised): 13 s (bands at 90 k-points) and 26 s (bands at 214 k-points) on 16 vCPUs (AMD EPYC).", "r²SCAN single point with band energies, 2 runs (20 atoms, 8×8×8 k-mesh, spin-polarised): 24 s (bands at 9 k-points) and 26 s (bands at 13 k-points) on 4 vCPUs (AMD EPYC).", "Together these used 1.9 vCPU-hours and 9 s of an H100."]}}